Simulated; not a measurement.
{"material": "amorphous Sc₀.₇Ca₀.₃O₁.₁₆N₀.₁₃ on GaN", "family": "amorphous insulators on GaN and silicon carbide", "design": {"channel": "GaN", "host": "Sc", "guest": "Ca", "share": 0.3, "nitrogen": 0.1}, "what": "one periodic stack of amorphous Sc₀.₇Ca₀.₃O₁.₁₆N₀.₁₃ and GaN(0001), with two interfaces", "formula": "Ca15Ga120Sc35H18N127O66", "method": "Quenched from the melt with the learned potential PET-MAD, and partly relaxed in r²SCAN with the channel's inner planes held. The barriers use this stack's line-up, HSE06 edges for the channel, and dielectric-dependent PBE0 edges for the vibrating glass. The channel is two mirrored halves, whose backs are capped with hydrogen and face each other across a gap.", "check_against_measurements": {"summary": "Barriers for holes were compared with 18 photoemission values from three groups, mostly of simple oxides on GaN. A change of insulator within one group's values was 0.63 eV off, against 1.03 eV for predicting no change, but among the metal oxides alone it was hardly better than predicting no change. Barriers for electrons failed the same check (1.6 eV off, no better than no change), and oxynitrides, the interface's own dipole and the other properties are unchecked.", "properties": {"barrier for holes": {"bar": "missed, with an error in a change of 0.63 eV, where 0.5 was allowed and predicting no change gives 1.03", "least_change_taken_as_resolved": "0.65 eV"}}, "failed": {"barrier for electrons": "an error in a change of 1.63 eV, against a bar of 0.50 and 1.60 for predicting no change"}}, "known_limit": "Against 12 measured cases on GaN and SiC, ten of this method's conduction edges were within about 0.8 eV, as often high as low. MgO's was about 3 eV too low, and that of an oxide of Al and Ti 1.5 eV too high. So a change in the barrier for electrons between insulators was no better than predicting none.", "caveats": ["By our own rule, a cell is partly crystallised if its cations' strongest Bragg peak is over half a perfect crystal's. Glassy ones have 0.15 to 0.4 of it, and some lie between.", "The hybrid's gaps of these glasses can miss those of real films by about 2 eV either way. Silica's is 9.9 eV against a measured 8.9 (Afanas'ev and Stesmans, 2000), and MgO's barriers on GaN are 2.3 eV for holes and 0.1 for electrons, against a measured 1.2 and 2.8 (Supardan and colleagues, 2019)."], "quench_ps": 13.8, "partly_crystallised": false, "strongest_bragg_peak_of_the_cations": 0.315, "barriers_ev": {"electrons": 1.724, "holes": -0.276}, "r2scan_gap_at_one_k_point_ev": 1.286, "largest_force_left_ev_angstrom": 0.091, "structure_from_learned_potential": {"lattice_angstrom": [[9.567, 5.524, 0.0], [-9.567, 5.524, 0.0], [0.0, 0.0, 47.756]], "sites_fractional": [["Ga", 0.0002, 0.5, 0.5801], ["Ga", 0.163, 0.8448, 0.5887], ["Ga", 0.993, 0.9969, 0.589], ["Ga", 0.1693, 0.3295, 0.5882], ["Ga", 0.335, 0.6673, 0.5888], ["Ga", 0.3353, 0.1692, 0.5789], ["Ga", 0.5014, 0.5062, 0.587], ["Ga", 0.6745, 0.8389, 0.5882], ["Ga", 0.5009, 0.9947, 0.5884], ["Ga", 0.6611, 0.3286, 0.5875], ["Ga", 0.8274, 0.6583, 0.5906], ["Ga", 0.8344, 0.172, 0.592], ["N", 0.1675, 0.674, 0.5759], ["N", 0.336, 0.0005, 0.5737], ["N", 0.1627, 0.1599, 0.5734], ["N", 0.331, 0.501, 0.5742], ["N", 0.5014, 0.8298, 0.5743], ["N", 0.4997, 0.3385, 0.5726], ["N", 0.6706, 0.67, 0.5743], ["N", 0.8356, 0.0083, 0.5743], ["N", 0.665, 0.1638, 0.5749], ["N", 0.8301, 0.4954, 0.5739], ["N", 0.992, 0.8288, 0.5753], ["N", 0.0042, 0.334, 0.5745], ["Ga", 0.1691, 0.6694, 0.533], ["Ga", 0.3343, 0.9982, 0.5323], ["Ga", 0.1637, 0.1653, 0.5322], ["Ga", 0.3331, 0.5003, 0.5334], ["Ga", 0.5011, 0.8328, 0.5335], ["Ga", 0.5019, 0.3361, 0.5318], ["Ga", 0.6679, 0.6681, 0.5336], ["Ga", 0.8333, 0.0013, 0.5338], ["Ga", 0.6672, 0.1657, 0.534], ["Ga", 0.8312, 0.5001, 0.5325], ["Ga", 0.998, 0.8326, 0.534], ["Ga", 0.9996, 0.3305, 0.5329], ["N", 0.0, 0.5, 0.5197], ["N", 0.1667, 0.8333, 0.5197], ["N", 0.0, 0.0, 0.5197], ["N", 0.1667, 0.3333, 0.5197], ["N", 0.3333, 0.6667, 0.5197], ["N", 0.3333, 0.1667, 0.5197], ["N", 0.5, 0.5, 0.5197], ["N", 0.6667, 0.8333, 0.5197], ["N", 0.5, 0.0, 0.5197], ["N", 0.6667, 0.3333, 0.5197], ["N", 0.8333, 0.6667, 0.5197], ["N", 0.8333, 0.1667, 0.5197], ["Ga", 0.0, 0.5, 0.4787], ["Ga", 0.1667, 0.8333, 0.4787], ["Ga", 0.0, 0.0, 0.4787], ["Ga", 0.1667, 0.3333, 0.4787], ["Ga", 0.3333, 0.6667, 0.4787], ["Ga", 0.3333, 0.1667, 0.4787], ["Ga", 0.5, 0.5, 0.4787], ["Ga", 0.6667, 0.8333, 0.4787], ["Ga", 0.5, 0.0, 0.4787], ["Ga", 0.6667, 0.3333, 0.4787], ["Ga", 0.8333, 0.6667, 0.4787], ["Ga", 0.8333, 0.1667, 0.4787], ["N", 0.1667, 0.6667, 0.4653], ["N", 0.3333, 1.0, 0.4653], ["N", 0.1667, 0.1667, 0.4653], ["N", 0.3333, 0.5, 0.4653], ["N", 0.5, 0.8333, 0.4653], ["N", 0.5, 0.3333, 0.4653], ["N", 0.6667, 0.6667, 0.4653], ["N", 0.8333, 1.0, 0.4653], ["N", 0.6667, 0.1667, 0.4653], ["N", 0.8333, 0.5, 0.4653], ["N", 0.0, 0.8333, 0.4653], ["N", 1.0, 0.3333, 0.4653], ["Ga", 0.1667, 0.6667, 0.4244], ["Ga", 0.3333, 1.0, 0.4244], ["Ga", 0.1667, 0.1667, 0.4244], ["Ga", 0.3333, 0.5, 0.4244], ["Ga", 0.5, 0.8333, 0.4244], ["Ga", 0.5, 0.3333, 0.4244], ["Ga", 0.6667, 0.6667, 0.4244], ["Ga", 0.8333, 1.0, 0.4244], ["Ga", 0.6667, 0.1667, 0.4244], ["Ga", 0.8333, 0.5, 0.4244], ["Ga", 0.0, 0.8333, 0.4244], ["Ga", 1.0, 0.3333, 0.4244], ["N", 0.0, 0.5, 0.411], ["N", 0.1667, 0.8333, 0.411], ["N", 0.0, 0.0, 0.411], ["N", 0.1667, 0.3333, 0.411], ["N", 0.3333, 0.6667, 0.411], ["N", 0.3333, 0.1667, 0.411], ["N", 0.5, 0.5, 0.411], ["N", 0.6667, 0.8333, 0.411], ["N", 0.5, 0.0, 0.411], ["N", 0.6667, 0.3333, 0.411], ["N", 0.8333, 0.6667, 0.411], ["N", 0.8333, 0.1667, 0.411], ["Ga", 0.0, 0.5, 0.37], ["Ga", 0.1667, 0.8333, 0.37], ["Ga", 0.0, 0.0, 0.37], ["Ga", 0.1667, 0.3333, 0.37], ["Ga", 0.3333, 0.6667, 0.37], ["Ga", 0.3333, 0.1667, 0.37], ["Ga", 0.5, 0.5, 0.37], ["Ga", 0.6667, 0.8333, 0.37], ["Ga", 0.5, 0.0, 0.37], ["Ga", 0.6667, 0.3333, 0.37], ["Ga", 0.8333, 0.6667, 0.37], ["Ga", 0.8333, 0.1667, 0.37], ["N", 0.1667, 0.6667, 0.3566], ["N", 0.3333, 1.0, 0.3566], ["N", 0.1667, 0.1667, 0.3566], ["N", 0.3333, 0.5, 0.3566], ["N", 0.5, 0.8333, 0.3566], ["N", 0.5, 0.3333, 0.3566], ["N", 0.6667, 0.6667, 0.3566], ["N", 0.8333, 1.0, 0.3566], ["N", 0.6667, 0.1667, 0.3566], ["N", 0.8333, 0.5, 0.3566], ["N", 0.0, 0.8333, 0.3566], ["N", 1.0, 0.3333, 0.3566], ["H", 0.3333, 1.0, 0.3352], ["H", 0.1667, 0.1667, 0.3352], ["H", 0.3333, 0.5, 0.3352], ["H", 0.5, 0.8333, 0.3352], ["H", 0.6667, 0.6667, 0.3352], ["H", 0.6667, 0.1667, 0.3352], ["H", 0.8333, 0.5, 0.3352], ["H", 0.0, 0.8333, 0.3352], ["H", 1.0, 0.3333, 0.3352], ["Ga", 0.0017, 0.5142, 0.9973], ["Ga", 0.1839, 0.8513, 0.9982], ["Ga", 0.9991, 0.0074, 0.9995], ["Ga", 0.1731, 0.3368, 0.998], ["Ga", 0.3311, 0.6697, 0.9935], ["Ga", 0.3229, 0.1432, 0.9981], ["Ga", 0.5079, 0.5058, 0.9978], ["Ga", 0.6678, 0.8351, 0.0075], ["Ga", 0.5096, 0.0063, 0.9996], ["Ga", 0.6637, 0.3356, 0.9986], ["Ga", 0.8419, 0.6699, 0.0087], ["Ga", 0.8399, 0.177, 0.9984], ["N", 0.1712, 0.6768, 0.012], ["N", 0.3474, 0.0024, 0.0165], ["N", 0.1692, 0.1669, 0.0128], ["N", 0.3397, 0.5079, 0.011], ["N", 0.4992, 0.8317, 0.0124], ["N", 0.4914, 0.3279, 0.0107], ["N", 0.6732, 0.6706, 0.0152], ["N", 0.833, 0.0061, 0.0136], ["N", 0.674, 0.1746, 0.0129], ["N", 0.829, 0.4978, 0.0151], ["N", 0.0071, 0.8415, 0.0126], ["N", 0.0069, 0.3435, 0.0118], ["Ga", 0.1678, 0.6682, 0.0529], ["Ga", 0.335, 0.0008, 0.0556], ["Ga", 0.1687, 0.1682, 0.0538], ["Ga", 0.3338, 0.5019, 0.0526], ["Ga", 0.496, 0.8325, 0.0542], ["Ga", 0.4981, 0.3315, 0.0529], ["Ga", 0.6653, 0.6651, 0.0564], ["Ga", 0.8352, 0.0031, 0.0551], ["Ga", 0.6675, 0.1675, 0.0538], ["Ga", 0.833, 0.4967, 0.0555], ["Ga", 0.0042, 0.837, 0.0549], ["Ga", 0.0016, 0.3354, 0.0531], ["N", 0.0, 0.5, 0.0678], ["N", 0.1667, 0.8333, 0.0678], ["N", 0.0, 0.0, 0.0678], ["N", 0.1667, 0.3333, 0.0678], ["N", 0.3333, 0.6667, 0.0678], ["N", 0.3333, 0.1667, 0.0678], ["N", 0.5, 0.5, 0.0678], ["N", 0.6667, 0.8333, 0.0678], ["N", 0.5, 0.0, 0.0678], ["N", 0.6667, 0.3333, 0.0678], ["N", 0.8333, 0.6667, 0.0678], ["N", 0.8333, 0.1667, 0.0678], ["Ga", 0.0, 0.5, 0.1088], ["Ga", 0.1667, 0.8333, 0.1088], ["Ga", 0.0, 0.0, 0.1088], ["Ga", 0.1667, 0.3333, 0.1088], ["Ga", 0.3333, 0.6667, 0.1088], ["Ga", 0.3333, 0.1667, 0.1088], ["Ga", 0.5, 0.5, 0.1088], ["Ga", 0.6667, 0.8333, 0.1088], ["Ga", 0.5, 0.0, 0.1088], ["Ga", 0.6667, 0.3333, 0.1088], ["Ga", 0.8333, 0.6667, 0.1088], ["Ga", 0.8333, 0.1667, 0.1088], ["N", 0.1667, 0.6667, 0.1222], ["N", 0.3333, 1.0, 0.1222], ["N", 0.1667, 0.1667, 0.1222], ["N", 0.3333, 0.5, 0.1222], ["N", 0.5, 0.8333, 0.1222], ["N", 0.5, 0.3333, 0.1222], ["N", 0.6667, 0.6667, 0.1222], ["N", 0.8333, 1.0, 0.1222], ["N", 0.6667, 0.1667, 0.1222], ["N", 0.8333, 0.5, 0.1222], ["N", 0.0, 0.8333, 0.1222], ["N", 1.0, 0.3333, 0.1222], ["Ga", 0.1667, 0.6667, 0.1632], ["Ga", 0.3333, 1.0, 0.1632], ["Ga", 0.1667, 0.1667, 0.1632], ["Ga", 0.3333, 0.5, 0.1632], ["Ga", 0.5, 0.8333, 0.1632], ["Ga", 0.5, 0.3333, 0.1632], ["Ga", 0.6667, 0.6667, 0.1632], ["Ga", 0.8333, 1.0, 0.1632], ["Ga", 0.6667, 0.1667, 0.1632], ["Ga", 0.8333, 0.5, 0.1632], ["Ga", 0.0, 0.8333, 0.1632], ["Ga", 1.0, 0.3333, 0.1632], ["N", 0.0, 0.5, 0.1766], ["N", 0.1667, 0.8333, 0.1766], ["N", 0.0, 0.0, 0.1766], ["N", 0.1667, 0.3333, 0.1766], ["N", 0.3333, 0.6667, 0.1766], ["N", 0.3333, 0.1667, 0.1766], ["N", 0.5, 0.5, 0.1766], ["N", 0.6667, 0.8333, 0.1766], ["N", 0.5, 0.0, 0.1766], ["N", 0.6667, 0.3333, 0.1766], ["N", 0.8333, 0.6667, 0.1766], ["N", 0.8333, 0.1667, 0.1766], ["Ga", 0.0, 0.5, 0.2175], ["Ga", 0.1667, 0.8333, 0.2175], ["Ga", 0.0, 0.0, 0.2175], ["Ga", 0.1667, 0.3333, 0.2175], ["Ga", 0.3333, 0.6667, 0.2175], ["Ga", 0.3333, 0.1667, 0.2175], ["Ga", 0.5, 0.5, 0.2175], ["Ga", 0.6667, 0.8333, 0.2175], ["Ga", 0.5, 0.0, 0.2175], ["Ga", 0.6667, 0.3333, 0.2175], ["Ga", 0.8333, 0.6667, 0.2175], ["Ga", 0.8333, 0.1667, 0.2175], ["N", 0.1667, 0.6667, 0.2309], ["N", 0.3333, 1.0, 0.2309], ["N", 0.1667, 0.1667, 0.2309], ["N", 0.3333, 0.5, 0.2309], ["N", 0.5, 0.8333, 0.2309], ["N", 0.5, 0.3333, 0.2309], ["N", 0.6667, 0.6667, 0.2309], ["N", 0.8333, 1.0, 0.2309], ["N", 0.6667, 0.1667, 0.2309], ["N", 0.8333, 0.5, 0.2309], ["N", 0.0, 0.8333, 0.2309], ["N", 1.0, 0.3333, 0.2309], ["H", 0.3333, 1.0, 0.2523], ["H", 0.1667, 0.1667, 0.2523], ["H", 0.3333, 0.5, 0.2523], ["H", 0.5, 0.8333, 0.2523], ["H", 0.6667, 0.6667, 0.2523], ["H", 0.6667, 0.1667, 0.2523], ["H", 0.8333, 0.5, 0.2523], ["H", 0.0, 0.8333, 0.2523], ["H", 1.0, 0.3333, 0.2523], ["O", 0.1767, 0.439, 0.675], ["Sc", 0.7359, 0.2993, 0.7129], ["O", 0.3072, 0.3067, 0.7291], ["Sc", 0.6188, 0.4598, 0.65], ["O", 0.3061, 0.5344, 0.7747], ["N", 0.4205, 0.1484, 0.8649], ["Sc", 0.1038, 0.9743, 0.7127], ["Sc", 0.8371, 0.3513, 0.941], ["O", 0.9589, 0.7754, 0.7031], ["Sc", 0.8689, 0.0553, 0.6506], ["Sc", 0.0285, 0.7795, 0.773], ["N", 0.2512, 0.9844, 0.965], ["Ca", 0.4127, 0.567, 0.8201], ["Ca", 0.1106, 0.2808, 0.7086], ["N", 0.3131, 0.6826, 0.9541], ["Sc", 0.3972, 0.941, 0.7149], ["O", 0.9466, 0.8245, 0.8598], ["Ca", 0.4992, 0.2101, 0.9298], ["Sc", 0.7504, 0.583, 0.7162], ["Sc", 0.2844, 0.7006, 0.7597], ["N", 0.846, 0.2017, 0.6307], ["O", 0.4547, 0.6425, 0.6766], ["O", 0.9278, 0.811, 0.9164], ["Ca", 0.0269, 0.3922, 0.7674], ["O", 0.4205, 0.7524, 0.7259], ["Sc", 0.5988, 0.143, 0.8719], ["O", 0.4312, 0.919, 0.7742], ["N", 0.3102, 0.056, 0.7], ["O", 0.4791, 0.9558, 0.6265], ["Sc", 0.9686, 0.9826, 0.887], ["O", 0.8683, 0.4948, 0.7016], ["Sc", 0.0138, 0.9352, 0.8249], ["O", 0.4723, 0.9663, 0.9053], ["Ca", 0.2989, 0.0719, 0.7759], ["O", 0.8805, 0.824, 0.7921], ["O", 0.081, 0.3878, 0.8183], ["O", 0.6159, 0.3042, 0.6806], ["O", 0.5104, 0.5244, 0.625], ["O", 0.3001, 0.2691, 0.793], ["O", 0.1785, 0.8951, 0.6263], ["O", 0.3301, 0.7205, 0.8293], ["O", 0.6071, 0.3733, 0.7321], ["O", 0.7933, 0.3152, 0.7571], ["O", 0.8497, 0.189, 0.9593], ["O", 0.8581, 0.5249, 0.9052], ["Sc", 0.6883, 0.4128, 0.77], ["Sc", 0.7848, 0.0515, 0.7153], ["Ca", 0.6789, 0.0239, 0.9274], ["O", 0.138, 0.6698, 0.6746], ["Sc", 0.3033, 0.2296, 0.8803], ["O", 0.1827, 0.326, 0.96], ["Sc", 0.1255, 0.5881, 0.824], ["O", 0.3915, 0.3348, 0.6667], ["Ca", 0.6251, 0.1544, 0.6504], ["O", 0.703, 0.9181, 0.6811], ["O", 0.4124, 0.8646, 0.6776], ["O", 0.1361, 0.1034, 0.9114], ["O", 0.1497, 0.902, 0.8052], ["O", 0.1951, 0.8161, 0.738], ["O", 0.9782, 0.0174, 0.9619], ["O", 0.0976, 0.1099, 0.8543], ["Ca", 0.8791, 0.7871, 0.658], ["Sc", 0.166, 0.2618, 0.8231], ["O", 0.0342, 0.5917, 0.8595], ["O", 0.3416, 0.373, 0.8477], ["Sc", 0.0855, 0.9551, 0.9401], ["O", 0.6841, 0.6233, 0.6817], ["O", 0.5781, 0.598, 0.7384], ["O", 0.8085, 0.6139, 0.628], ["O", 0.7185, 0.0442, 0.7909], ["Ca", 0.4839, 0.3027, 0.825], ["Sc", 0.0192, 0.2097, 0.9334], ["Sc", 0.2765, 0.8147, 0.646], ["O", 0.5426, 0.2189, 0.7861], ["Sc", 0.3345, 0.4635, 0.6488], ["O", 0.7734, 0.2874, 0.8513], ["O", 0.0903, 0.6267, 0.7842], ["O", 0.173, 0.7753, 0.9093], ["Sc", 0.6886, 0.7008, 0.7749], ["N", 0.9667, 0.549, 0.9607], ["O", 0.5781, 0.4971, 0.7912], ["Ca", 0.9691, 0.4109, 0.6615], ["O", 0.707, 0.2357, 0.9087], ["O", 0.7488, 0.8788, 0.7402], ["Sc", 0.9134, 0.0113, 0.7688], ["O", 0.4168, 0.3418, 0.9122], ["O", 0.5667, 0.5624, 0.962], ["Sc", 0.3523, 0.8799, 0.9397], ["O", 0.6111, 0.0785, 0.7243], ["Sc", 0.9857, 0.7085, 0.8876], ["Sc", 0.537, 0.8119, 0.6506], ["Sc", 0.5228, 0.8852, 0.81], ["O", 0.1434, 0.5455, 0.7284], ["O", 0.0289, 0.0689, 0.6843], ["O", 0.9496, 0.169, 0.7427], ["Sc", 0.5887, 0.7358, 0.7106], ["O", 0.3321, 0.6702, 0.6282], ["O", 0.8677, 0.0656, 0.9029], ["Sc", 0.1197, 0.5881, 0.9326], ["O", 0.1995, 0.3064, 0.6245], ["O", 0.5835, 0.9898, 0.8459], ["Sc", 0.9044, 0.4026, 0.8816], ["O", 0.9873, 0.9977, 0.6277], ["N", 0.0227, 0.3865, 0.9153], ["O", 0.5276, 0.0105, 0.9615], ["Sc", 0.3958, 0.4258, 0.7618], ["O", 0.6154, 0.3134, 0.6241], ["O", 0.0743, 0.9788, 0.7537], ["O", 0.8365, 0.619, 0.7567], ["O", 0.8508, 0.2242, 0.6909], ["O", 0.9896, 0.096, 0.806], ["O", 0.7018, 0.866, 0.6267], ["Ca", 0.8282, 0.1437, 0.8297], ["Sc", 0.4329, 0.2695, 0.7026], ["Ca", 0.7654, 0.5872, 0.9411], ["O", 0.6678, 0.3503, 0.9601], ["Ca", 0.3732, 0.4865, 0.9371], ["O", 0.5872, 0.7535, 0.802], ["Sc", 0.2813, 0.6268, 0.6944], ["Ca", 0.2031, 0.1202, 0.649], ["Sc", 0.0494, 0.6581, 0.7117], ["Sc", 0.6231, 0.1111, 0.7676], ["Ca", 0.3331, 0.8799, 0.8676]]}, "structure_after_r2scan": {"lattice_angstrom": [[9.567, 5.524, 0.0], [-9.567, 5.524, 0.0], [0.0, 0.0, 47.756]], "sites_fractional": [["Ga", 0.9985, 0.4975, 0.5808], ["Ga", 0.1613, 0.842, 0.5889], ["Ga", 0.9908, 0.9933, 0.5892], ["Ga", 0.1674, 0.3249, 0.5882], ["Ga", 0.3329, 0.6633, 0.5891], ["Ga", 0.3342, 0.1674, 0.5799], ["Ga", 0.4998, 0.5032, 0.5877], ["Ga", 0.6718, 0.8358, 0.5883], ["Ga", 0.4975, 0.9902, 0.5889], ["Ga", 0.6593, 0.3251, 0.5878], ["Ga", 0.8253, 0.6553, 0.5915], ["Ga", 0.8322, 0.1684, 0.592], ["N", 0.166, 0.6712, 0.576], ["N", 0.3344, 0.9986, 0.5739], ["N", 0.1608, 0.156, 0.5732], ["N", 0.3296, 0.4974, 0.5743], ["N", 0.499, 0.8265, 0.5743], ["N", 0.4988, 0.3366, 0.5729], ["N", 0.6688, 0.6671, 0.5746], ["N", 0.8336, 0.0046, 0.5743], ["N", 0.6624, 0.1601, 0.5749], ["N", 0.8285, 0.4929, 0.5743], ["N", 0.9901, 0.8255, 0.5753], ["N", 0.0027, 0.3316, 0.5746], ["Ga", 0.1689, 0.6692, 0.5333], ["Ga", 0.3344, 0.9983, 0.5327], ["Ga", 0.1637, 0.1648, 0.5324], ["Ga", 0.3332, 0.5001, 0.5337], ["Ga", 0.5008, 0.8326, 0.5337], ["Ga", 0.5016, 0.3359, 0.5322], ["Ga", 0.6678, 0.6679, 0.534], ["Ga", 0.8332, 0.001, 0.534], ["Ga", 0.6666, 0.1652, 0.5342], ["Ga", 0.8309, 0.5, 0.533], ["Ga", 0.9975, 0.8322, 0.5343], ["Ga", 0.9996, 0.3304, 0.5332], ["N", 0.0, 0.5, 0.5197], ["N", 0.1667, 0.8333, 0.5197], ["N", 0.0, 0.0, 0.5197], ["N", 0.1667, 0.3333, 0.5197], ["N", 0.3333, 0.6667, 0.5197], ["N", 0.3333, 0.1667, 0.5197], ["N", 0.5, 0.5, 0.5197], ["N", 0.6667, 0.8333, 0.5197], ["N", 0.5, 0.0, 0.5197], ["N", 0.6667, 0.3333, 0.5197], ["N", 0.8333, 0.6667, 0.5197], ["N", 0.8333, 0.1667, 0.5197], ["Ga", 0.0, 0.5, 0.4787], ["Ga", 0.1667, 0.8333, 0.4787], ["Ga", 0.0, 0.0, 0.4787], ["Ga", 0.1667, 0.3333, 0.4787], ["Ga", 0.3333, 0.6667, 0.4787], ["Ga", 0.3333, 0.1667, 0.4787], ["Ga", 0.5, 0.5, 0.4787], ["Ga", 0.6667, 0.8333, 0.4787], ["Ga", 0.5, 0.0, 0.4787], ["Ga", 0.6667, 0.3333, 0.4787], ["Ga", 0.8333, 0.6667, 0.4787], ["Ga", 0.8333, 0.1667, 0.4787], ["N", 0.1667, 0.6667, 0.4653], ["N", 0.3333, 1.0, 0.4653], ["N", 0.1667, 0.1667, 0.4653], ["N", 0.3333, 0.5, 0.4653], ["N", 0.5, 0.8333, 0.4653], ["N", 0.5, 0.3333, 0.4653], ["N", 0.6667, 0.6667, 0.4653], ["N", 0.8333, 1.0, 0.4653], ["N", 0.6667, 0.1667, 0.4653], ["N", 0.8333, 0.5, 0.4653], ["N", 0.0, 0.8333, 0.4653], ["N", 1.0, 0.3333, 0.4653], ["Ga", 0.1667, 0.6667, 0.4244], ["Ga", 0.3333, 1.0, 0.4244], ["Ga", 0.1667, 0.1667, 0.4244], ["Ga", 0.3333, 0.5, 0.4244], ["Ga", 0.5, 0.8333, 0.4244], ["Ga", 0.5, 0.3333, 0.4244], ["Ga", 0.6667, 0.6667, 0.4244], ["Ga", 0.8333, 1.0, 0.4244], ["Ga", 0.6667, 0.1667, 0.4244], ["Ga", 0.8333, 0.5, 0.4244], ["Ga", 0.0, 0.8333, 0.4244], ["Ga", 1.0, 0.3333, 0.4244], ["N", 0.0, 0.5, 0.411], ["N", 0.1667, 0.8333, 0.411], ["N", 0.0, 0.0, 0.411], ["N", 0.1667, 0.3333, 0.411], ["N", 0.3333, 0.6667, 0.411], ["N", 0.3333, 0.1667, 0.411], ["N", 0.5, 0.5, 0.411], ["N", 0.6667, 0.8333, 0.411], ["N", 0.5, 0.0, 0.411], ["N", 0.6667, 0.3333, 0.411], ["N", 0.8333, 0.6667, 0.411], ["N", 0.8333, 0.1667, 0.411], ["Ga", 0.0, 0.5, 0.37], ["Ga", 0.1667, 0.8333, 0.37], ["Ga", 0.0, 0.0, 0.37], ["Ga", 0.1667, 0.3333, 0.37], ["Ga", 0.3333, 0.6667, 0.37], ["Ga", 0.3333, 0.1667, 0.37], ["Ga", 0.5, 0.5, 0.37], ["Ga", 0.6667, 0.8333, 0.37], ["Ga", 0.5, 0.0, 0.37], ["Ga", 0.6667, 0.3333, 0.37], ["Ga", 0.8333, 0.6667, 0.37], ["Ga", 0.8333, 0.1667, 0.37], ["N", 0.1667, 0.6667, 0.3566], ["N", 0.3333, 1.0, 0.3566], ["N", 0.1667, 0.1667, 0.3566], ["N", 0.3333, 0.5, 0.3566], ["N", 0.5, 0.8333, 0.3566], ["N", 0.5, 0.3333, 0.3566], ["N", 0.6667, 0.6667, 0.3566], ["N", 0.8333, 1.0, 0.3566], ["N", 0.6667, 0.1667, 0.3566], ["N", 0.8333, 0.5, 0.3566], ["N", 0.0, 0.8333, 0.3566], ["N", 1.0, 0.3333, 0.3566], ["H", 0.3333, 1.0, 0.3352], ["H", 0.1667, 0.1667, 0.3352], ["H", 0.3333, 0.5, 0.3352], ["H", 0.5, 0.8333, 0.3352], ["H", 0.6667, 0.6667, 0.3352], ["H", 0.6667, 0.1667, 0.3352], ["H", 0.8333, 0.5, 0.3352], ["H", 0.0, 0.8333, 0.3352], ["H", 1.0, 0.3333, 0.3352], ["Ga", 0.9996, 0.5115, 0.9974], ["Ga", 0.182, 0.8493, 0.9982], ["Ga", 0.9973, 0.0048, 0.9995], ["Ga", 0.1704, 0.3339, 0.998], ["Ga", 0.3281, 0.6669, 0.9939], ["Ga", 0.3201, 0.1409, 0.9979], ["Ga", 0.5046, 0.5036, 0.9977], ["Ga", 0.6664, 0.833, 0.007], ["Ga", 0.5071, 0.0042, 0.9998], ["Ga", 0.6618, 0.3338, 0.9988], ["Ga", 0.8413, 0.6676, 0.0078], ["Ga", 0.8377, 0.1746, 0.9986], ["N", 0.1689, 0.6749, 0.0122], ["N", 0.3454, 0.0009, 0.0165], ["N", 0.1671, 0.1645, 0.0129], ["N", 0.337, 0.5051, 0.0112], ["N", 0.4979, 0.8301, 0.0125], ["N", 0.4898, 0.3265, 0.0108], ["N", 0.6721, 0.6686, 0.0147], ["N", 0.8316, 0.0044, 0.0136], ["N", 0.672, 0.1725, 0.013], ["N", 0.8276, 0.4958, 0.0151], ["N", 0.0057, 0.8397, 0.0127], ["N", 0.005, 0.3409, 0.0119], ["Ga", 0.1675, 0.6681, 0.0529], ["Ga", 0.335, 0.0007, 0.0555], ["Ga", 0.1685, 0.168, 0.0537], ["Ga", 0.3333, 0.5014, 0.0525], ["Ga", 0.496, 0.8324, 0.0541], ["Ga", 0.4976, 0.3312, 0.0527], ["Ga", 0.6655, 0.665, 0.0559], ["Ga", 0.8349, 0.0029, 0.0549], ["Ga", 0.6673, 0.1674, 0.0537], ["Ga", 0.8328, 0.4967, 0.0554], ["Ga", 0.0038, 0.8365, 0.0546], ["Ga", 0.0015, 0.3353, 0.053], ["N", 0.0, 0.5, 0.0678], ["N", 0.1667, 0.8333, 0.0678], ["N", 0.0, 0.0, 0.0678], ["N", 0.1667, 0.3333, 0.0678], ["N", 0.3333, 0.6667, 0.0678], ["N", 0.3333, 0.1667, 0.0678], ["N", 0.5, 0.5, 0.0678], ["N", 0.6667, 0.8333, 0.0678], ["N", 0.5, 0.0, 0.0678], ["N", 0.6667, 0.3333, 0.0678], ["N", 0.8333, 0.6667, 0.0678], ["N", 0.8333, 0.1667, 0.0678], ["Ga", 0.0, 0.5, 0.1088], ["Ga", 0.1667, 0.8333, 0.1088], ["Ga", 0.0, 0.0, 0.1088], ["Ga", 0.1667, 0.3333, 0.1088], ["Ga", 0.3333, 0.6667, 0.1088], ["Ga", 0.3333, 0.1667, 0.1088], ["Ga", 0.5, 0.5, 0.1088], ["Ga", 0.6667, 0.8333, 0.1088], ["Ga", 0.5, 0.0, 0.1088], ["Ga", 0.6667, 0.3333, 0.1088], ["Ga", 0.8333, 0.6667, 0.1088], ["Ga", 0.8333, 0.1667, 0.1088], ["N", 0.1667, 0.6667, 0.1222], ["N", 0.3333, 1.0, 0.1222], ["N", 0.1667, 0.1667, 0.1222], ["N", 0.3333, 0.5, 0.1222], ["N", 0.5, 0.8333, 0.1222], ["N", 0.5, 0.3333, 0.1222], ["N", 0.6667, 0.6667, 0.1222], ["N", 0.8333, 1.0, 0.1222], ["N", 0.6667, 0.1667, 0.1222], ["N", 0.8333, 0.5, 0.1222], ["N", 0.0, 0.8333, 0.1222], ["N", 1.0, 0.3333, 0.1222], ["Ga", 0.1667, 0.6667, 0.1632], ["Ga", 0.3333, 1.0, 0.1632], ["Ga", 0.1667, 0.1667, 0.1632], ["Ga", 0.3333, 0.5, 0.1632], ["Ga", 0.5, 0.8333, 0.1632], ["Ga", 0.5, 0.3333, 0.1632], ["Ga", 0.6667, 0.6667, 0.1632], ["Ga", 0.8333, 1.0, 0.1632], ["Ga", 0.6667, 0.1667, 0.1632], ["Ga", 0.8333, 0.5, 0.1632], ["Ga", 0.0, 0.8333, 0.1632], ["Ga", 1.0, 0.3333, 0.1632], ["N", 0.0, 0.5, 0.1766], ["N", 0.1667, 0.8333, 0.1766], ["N", 0.0, 0.0, 0.1766], ["N", 0.1667, 0.3333, 0.1766], ["N", 0.3333, 0.6667, 0.1766], ["N", 0.3333, 0.1667, 0.1766], ["N", 0.5, 0.5, 0.1766], ["N", 0.6667, 0.8333, 0.1766], ["N", 0.5, 0.0, 0.1766], ["N", 0.6667, 0.3333, 0.1766], ["N", 0.8333, 0.6667, 0.1766], ["N", 0.8333, 0.1667, 0.1766], ["Ga", 0.0, 0.5, 0.2175], ["Ga", 0.1667, 0.8333, 0.2175], ["Ga", 0.0, 0.0, 0.2175], ["Ga", 0.1667, 0.3333, 0.2175], ["Ga", 0.3333, 0.6667, 0.2175], ["Ga", 0.3333, 0.1667, 0.2175], ["Ga", 0.5, 0.5, 0.2175], ["Ga", 0.6667, 0.8333, 0.2175], ["Ga", 0.5, 0.0, 0.2175], ["Ga", 0.6667, 0.3333, 0.2175], ["Ga", 0.8333, 0.6667, 0.2175], ["Ga", 0.8333, 0.1667, 0.2175], ["N", 0.1667, 0.6667, 0.2309], ["N", 0.3333, 1.0, 0.2309], ["N", 0.1667, 0.1667, 0.2309], ["N", 0.3333, 0.5, 0.2309], ["N", 0.5, 0.8333, 0.2309], ["N", 0.5, 0.3333, 0.2309], ["N", 0.6667, 0.6667, 0.2309], ["N", 0.8333, 1.0, 0.2309], ["N", 0.6667, 0.1667, 0.2309], ["N", 0.8333, 0.5, 0.2309], ["N", 0.0, 0.8333, 0.2309], ["N", 1.0, 0.3333, 0.2309], ["H", 0.3333, 1.0, 0.2523], ["H", 0.1667, 0.1667, 0.2523], ["H", 0.3333, 0.5, 0.2523], ["H", 0.5, 0.8333, 0.2523], ["H", 0.6667, 0.6667, 0.2523], ["H", 0.6667, 0.1667, 0.2523], ["H", 0.8333, 0.5, 0.2523], ["H", 0.0, 0.8333, 0.2523], ["H", 1.0, 0.3333, 0.2523], ["O", 0.1661, 0.4182, 0.6751], ["Sc", 0.7238, 0.2765, 0.7136], ["O", 0.2953, 0.2851, 0.7285], ["Sc", 0.61, 0.446, 0.6507], ["O", 0.2901, 0.5095, 0.7731], ["N", 0.4076, 0.1277, 0.8659], ["Sc", 0.0921, 0.9527, 0.7138], ["Sc", 0.831, 0.3464, 0.9409], ["O", 0.9431, 0.7537, 0.7042], ["Sc", 0.859, 0.0445, 0.6505], ["Sc", 0.0109, 0.7565, 0.7734], ["N", 0.2468, 0.9791, 0.9652], ["Ca", 0.3777, 0.5377, 0.8198], ["Ca", 0.0985, 0.2602, 0.7092], ["N", 0.3055, 0.6764, 0.9546], ["Sc", 0.387, 0.9203, 0.7154], ["O", 0.9262, 0.8054, 0.8606], ["Ca", 0.4928, 0.2037, 0.9298], ["Sc", 0.7389, 0.5612, 0.7174], ["Sc", 0.2692, 0.677, 0.7592], ["N", 0.8403, 0.1939, 0.6305], ["O", 0.4437, 0.6236, 0.6765], ["O", 0.9167, 0.7982, 0.9171], ["Ca", 0.0159, 0.3725, 0.768], ["O", 0.4065, 0.7311, 0.7258], ["Sc", 0.5859, 0.1227, 0.8728], ["O", 0.4164, 0.8954, 0.774], ["N", 0.2989, 0.035, 0.7004], ["O", 0.4717, 0.9464, 0.6267], ["Sc", 0.9566, 0.9685, 0.8876], ["O", 0.8572, 0.4733, 0.7026], ["Sc", 0.9967, 0.9132, 0.8255], ["O", 0.4678, 0.9524, 0.9053], ["Ca", 0.285, 0.0437, 0.7768], ["O", 0.8631, 0.8026, 0.7929], ["O", 0.0947, 0.3869, 0.819], ["O", 0.6074, 0.2877, 0.6808], ["O", 0.5056, 0.5174, 0.6256], ["O", 0.285, 0.2431, 0.7931], ["O", 0.1769, 0.89, 0.6264], ["O", 0.3141, 0.7043, 0.8299], ["O", 0.5946, 0.3499, 0.7324], ["O", 0.7804, 0.2907, 0.7576], ["O", 0.8451, 0.184, 0.9595], ["O", 0.8457, 0.5113, 0.9059], ["Sc", 0.6742, 0.387, 0.7706], ["Sc", 0.7746, 0.0284, 0.7152], ["Ca", 0.6734, 0.0175, 0.9281], ["O", 0.1286, 0.6521, 0.6743], ["Sc", 0.2922, 0.2129, 0.8805], ["O", 0.1769, 0.3187, 0.9602], ["Sc", 0.1114, 0.5754, 0.8243], ["O", 0.3845, 0.3168, 0.6662], ["Ca", 0.619, 0.1434, 0.6504], ["O", 0.6957, 0.8944, 0.6809], ["O", 0.4042, 0.8463, 0.6777], ["O", 0.1248, 0.0923, 0.9118], ["O", 0.1313, 0.8752, 0.8063], ["O", 0.181, 0.7959, 0.7381], ["O", 0.9719, 0.0071, 0.9619], ["O", 0.0858, 0.0881, 0.8549], ["Ca", 0.8565, 0.7753, 0.6607], ["Sc", 0.1522, 0.2385, 0.8234], ["O", 0.0212, 0.5764, 0.8605], ["O", 0.3279, 0.3498, 0.8478], ["Sc", 0.0785, 0.9432, 0.94], ["O", 0.6693, 0.6007, 0.683], ["O", 0.5635, 0.5749, 0.7391], ["O", 0.8024, 0.609, 0.6288], ["O", 0.7017, 0.0152, 0.7917], ["Ca", 0.4694, 0.2819, 0.8248], ["Sc", 0.0124, 0.2003, 0.9336], ["Sc", 0.2688, 0.8027, 0.6465], ["O", 0.5292, 0.1934, 0.7866], ["Sc", 0.3266, 0.4462, 0.6494], ["O", 0.7654, 0.2625, 0.8522], ["O", 0.0754, 0.6049, 0.7839], ["O", 0.164, 0.7691, 0.9103], ["Sc", 0.67, 0.6737, 0.7764], ["N", 0.9612, 0.5448, 0.961], ["O", 0.5627, 0.4693, 0.7911], ["Ca", 0.9594, 0.3949, 0.6628], ["O", 0.6983, 0.2256, 0.9091], ["O", 0.7337, 0.8575, 0.7405], ["Sc", 0.8964, 0.9881, 0.7695], ["O", 0.4066, 0.3308, 0.9123], ["O", 0.5573, 0.5587, 0.9617], ["Sc", 0.3465, 0.8733, 0.9396], ["O", 0.601, 0.0556, 0.7245], ["Sc", 0.9737, 0.6947, 0.8879], ["Sc", 0.5277, 0.7951, 0.6511], ["Sc", 0.5053, 0.8598, 0.8104], ["O", 0.1298, 0.5248, 0.7279], ["O", 0.0143, 0.0456, 0.6851], ["O", 0.9361, 0.146, 0.743], ["Sc", 0.5753, 0.7128, 0.7114], ["O", 0.3241, 0.6599, 0.6282], ["O", 0.8588, 0.0558, 0.9033], ["Sc", 0.1135, 0.5822, 0.9328], ["O", 0.1953, 0.2931, 0.624], ["O", 0.5669, 0.9669, 0.8464], ["Sc", 0.8918, 0.387, 0.882], ["O", 0.9793, 0.9897, 0.6276], ["N", 0.0142, 0.379, 0.916], ["O", 0.5202, 0.006, 0.9616], ["Sc", 0.3825, 0.4009, 0.7618], ["O", 0.6111, 0.3038, 0.6242], ["O", 0.0589, 0.9551, 0.7547], ["O", 0.819, 0.595, 0.7581], ["O", 0.8388, 0.2014, 0.6903], ["O", 0.9719, 0.0759, 0.807], ["O", 0.6944, 0.8599, 0.6267], ["Ca", 0.8027, 0.1057, 0.8317], ["Sc", 0.4231, 0.2497, 0.7026], ["Ca", 0.7519, 0.5791, 0.9402], ["O", 0.6619, 0.3463, 0.9603], ["Ca", 0.364, 0.4769, 0.9364], ["O", 0.5624, 0.7219, 0.8028], ["Sc", 0.2694, 0.607, 0.6941], ["Ca", 0.1901, 0.1016, 0.65], ["Sc", 0.0384, 0.6394, 0.7115], ["Sc", 0.6105, 0.0859, 0.768], ["Ca", 0.3241, 0.8626, 0.8678]]}, "definitions": "The barrier for holes is the channel's valence edge less the insulator's, and that for electrons is the insulator's conduction edge less the channel's. By our own rule, the glass's valence edge passes over one filled level for every 20 anions, which in oxides usually puts it 0.2 to 0.7 eV under the highest, and with nitrogen can put it further. Its conduction edge passes over up to as many empty levels that are spread over fewer than ten atoms.", "run_times": ["r²SCAN and HSE06 on the channel's crystal (4 atoms): 11 s on 16 vCPUs (Intel Xeon).", "melt, quench and vibrations of the glass with PET-MAD, 6 runs (105 atoms): 922 to 1,402 s each on 4 vCPUs (AMD EPYC, Intel Xeon).", "r²SCAN relaxation of the glass in the DFT code, 6 runs (105 atoms): 171 to 815 s each on 16 vCPUs (AMD EPYC, Intel Xeon).", "levels of the glass in the DFT code, once with HSE06 and twice with dielectric-dependent PBE0, 6 runs (105 atoms): 298 to 610 s each on 16 vCPUs (AMD EPYC, Intel Xeon).", "melt and quench of the insulator on the channel with PET-MAD, 10 runs (291 atoms): 600 to 1,014 s each on 16 vCPUs (AMD EPYC, Intel Xeon).", "r²SCAN relaxation of the stack in the DFT code, 10 runs (381 atoms): 415 to 876 s each on 16 vCPUs (AMD EPYC, Intel Xeon)."]}